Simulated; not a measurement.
{"subject": "Diffusion of one Al adatom on Ir(110)", "series": ["Adatoms on Ir(110), in which the adatom changes", "Al adatoms on metals' fcc (110) faces, in which the substrate's metal changes"], "substrate": "The cell has Ir₈₄ and one adatom, in 10.83 × 11.49 Å at 90°, and is 23.6 Å high. It was cut from the fcc crystal (a = 3.830 Å in PBEsol), with close-packed rows along x, and its lowest 36 atoms are held. The clean slab was relaxed in each semilocal method, also from one random shake, which found nothing lower by over 0.02 eV. No other reconstruction was tried, whatever the real face does.", "method": {"PBEsol": "Plane-wave PAW in the DFT code, with a cutoff of 420 eV (the middle of a smooth one), 3 × 3 k-points centred on Γ, Gaussian smearing of 0.15 eV extrapolated to zero, and a dipole correction. Sites and saddles were run without spin, unless a test of each found a lower magnetic state. Each site and saddle is converged to 0.03 eV/Å on DFT's own forces, and each saddle's DFT curvature along its path is negative or nearly zero, unless a doubt says otherwise. Forces had an SCF tolerance of 1e-6 eV an atom, which is looser than the default. Each energy had the default, and the program's search for lower electronic states. In a magnetic slab that search keeps the order of the slab's moments.", "r²SCAN+rVV10": "Converged in the same way at its own lattice constant (+0.1%), with a cutoff of 570 eV. Its points began at PBEsol's, and it had no search of its own for other sites or paths.", "RPBE": "Converged in the same way at its own lattice constant (+1.5%), with a cutoff of 420 eV. Its points began at PBEsol's, and it had no search of its own for other sites or paths.", "search": "The learned potential PET-MAD-S v1.6.0 and then PET-OMAD-S v1.0.0, corrected to this case's 22 PBEsol points, proposed the structures. From 9 unlike places it found 1 site and traced 2 paths between sites, and 2 exchanges with one surface atom, of which DFT followed the lowest if it came within about 0.6 eV of the hops. Every energy here is DFT's, but which sites a saddle joins, and the stability of each point in other directions, rest on that corrected potential.", "left_out": "The energies have no zero-point or thermal part, and no spin–orbit coupling. The cell is neutral, and the surface has no defects but those named."}, "known_errors": ["Against 87 measured barriers on flat faces, mostly of metals, r²SCAN+rVV10's median error is 26% (0.08 eV), more often too high than too low, which misses our mark of 20%. Between cases that share an adatom or a substrate and differ by over 0.1 eV, it has the right order in 169 of 186 pairs, with a mean error of 47% of the mean difference. The measurements have errors too, and those of different laboratories sometimes differ severalfold. On the 67 that all three have, the median errors are 25% in r²SCAN+rVV10, 26% in PBEsol and 19% in RPBE.", "Against 26 measured adsorption energies of metal atoms, nearly all on metals, r²SCAN+rVV10's median error is 26% (0.53 eV; always guessing the measured median gives 15%), and it binds too strongly in 21. That misses our mark of 10%.", "A harder search from other starts, begun on another potential, was made for 24 random cases of this sort. It changed none of 31 barriers by over 0.03 eV, and 2 more had a value in only one of the searches. Rearranged structures are only met by chance, and it met one over 0.1 eV below the usual search's lowest in 1 of those cases. In one its lowest site was 1.6 eV (20%) higher.", "In 15 random cases on flat metals, two more layers with a finer k-mesh and more vacuum changed barriers by a mean of 0.01 eV (2% of their mean size) and at most 0.03 eV, and adsorption energies by a mean of 0.04 eV (1% or less of their mean size) and at most 0.14 eV. In 1 case the larger cell gave no barrier. In one more the two cells' lowest sites were unlike structures, 2.8 eV apart.", "In 11 random cases on flat metals, a wider cell changed barriers by a mean of 0.01 eV (3% of their mean size) and at most 0.07 eV, and adsorption energies by a mean of 0.04 eV (1% of their mean size) and at most 0.11 eV. In one more the two cells' lowest sites were unlike structures, 1.1 eV apart."], "meanings": "An adsorption energy is from the clean slab and the free atom, and is negative where the atom binds. A barrier for hopping is the highest saddle on the lowest route that was found from the adatom's lowest site to a copy of it, less that site's energy. A structure counts as rearranged, and not as a site, if an atom of the slab has left its place, or if the adatom lies over 2 Å below where it would touch the slab from above (by covalent radii). In an exchange the adatom takes a surface atom's place, and that atom becomes the adatom. Its barrier also counts from the lowest site.", "doubts": ["Some of these results are doubtful; see the notes after them."], "energies_eV": {"barrier for hopping, in the easiest direction": {"PBEsol": 0.321, "r²SCAN+rVV10": 0.31, "RPBE": 0.282}, "barrier for hopping, in any other direction": {"PBEsol": 1.369, "r²SCAN+rVV10": 1.336, "RPBE": 1.184}, "barrier for exchange with a surface atom": {"PBEsol": 1.045, "r²SCAN+rVV10": 0.949, "RPBE": 0.839}, "adsorption energy": {"PBEsol": -5.776, "r²SCAN+rVV10": -5.774, "RPBE": -4.877}}, "agreement_between_methods": ["The barrier for hopping spans 0.039 eV among these 3 methods, or 13% of their mean size.", "The adsorption energy spans 0.899 eV among these 3 methods, or 16% of their mean size.", "Of the easiest hop and exchange, the easiest hop is lower in PBEsol, r²SCAN+rVV10 and RPBE.", "They agree on the sign of each energy that more than one of them gives."], "rates_per_second": {"about": "At 25, 100, 250 and 400 °C, for crossing one copy of that saddle from the site that its barrier counts from, by transition-state theory with no tunnelling or recrossing. Every method takes PBEsol's prefactors, which treat the adatom alone, on a held slab, as a quantum harmonic oscillator. The prefactors haven't been checked against measurements, and an error of 0.1 eV in a barrier changes a rate 49-fold at 25 °C and 5.6-fold at 400 °C.", "hopping, in the easiest direction": {"prefactor": "2.6e12, 2.7e12, 2.7e12, 2.7e12 (from vibrations of 3.9, 7.1 and 9.2 THz at the site, and 8.2 and 11.4 THz across the saddle)", "PBEsol": "9.9e6, 1.2e8, 2.2e9, 1.1e10", "r²SCAN+rVV10": "1.5e7, 1.7e8, 2.8e9, 1.3e10", "RPBE": "4.5e7, 4.2e8, 5.2e9, 2.1e10", "fastest_over_slowest": "4.6, 3.4, 2.4, 2"}, "hopping, in any other direction": {"prefactor": "4.1e12, 4.1e12, 4.1e12, 4.1e12 (from vibrations of 3.9, 7.1 and 9.2 THz at the site, and 6.6 and 9.6 THz across the saddle)", "PBEsol": "3.0e-11, 1.3e-6, 2.6e-1, 2.3e2", "r²SCAN+rVV10": "1.1e-10, 3.7e-6, 5.5e-1, 4.1e2", "RPBE": "4.0e-8, 4.2e-4, 1.6e1, 5.6e3", "fastest_over_slowest": "1.3e3, 3.2e2, 61, 24"}, "exchange with a surface atom": {"prefactor": "2.6e12, 2.7e12, 2.7e12, 2.7e12 (assumed to be that for hopping in the easiest direction, so these rates may be tenfold off or more)", "PBEsol": "5.7e-6, 2.1e-2, 2.3e2, 4.1e4", "r²SCAN+rVV10": "2.4e-4, 4.1e-1, 2.0e3, 2.1e5", "RPBE": "1.7e-2, 1.2e1, 2.2e4, 1.4e6", "fastest_over_slowest": "3.0e3, 6.1e2, 96, 35"}}, "routes_in_PBEsol": {"barrier for hopping, in the easiest direction": "The route runs along the close-packed rows. On the corrected potential the route has 1 move, of 2.7 Å, and advances by (-2.7, 0.0) Å.", "barrier for hopping, in any other direction": "The route runs across the close-packed rows. On the corrected potential the route has 1 move, of 3.8 Å, and advances by (0.0, -3.8) Å.", "barrier for exchange with a surface atom": "On the corrected potential the Ir atom that is pushed out ends 4.6 Å from where the adatom was, across the close-packed rows."}, "sites_and_saddles_in_PBEsol": {"lowest site": {"place": "a hollow of the trough", "nearest_neighbours_A": "1 Ir at 2.49, 4 Ir at 2.62", "height_over_the_clean_slab's_outermost_atom_A": 1.21, "most_displaced_atom_of_the_slab": "Ir, by 0.11 Å", "adatom's_Bader_charge_e": 1.47, "adatom's_Hirshfeld_moment_muB": 0.0, "change_in_the_work_function_eV": -0.11, "atoms_around_the_adatom_A": "Al 0.00 0.00 0.00; Ir 0.00 0.00 -2.49; Ir 1.36 -1.91 -1.17; Ir 1.36 1.91 -1.17; Ir -1.36 -1.91 -1.17; Ir -1.36 1.91 -1.17; Ir 2.73 0.00 -2.38; Ir -2.73 0.00 -2.38"}, "saddle of the hop in the easiest direction": {"energy_over_the_lowest_site_eV": 0.321, "place": "a long bridge, in the trough", "nearest_neighbours_A": "2 Ir at 2.36, 2 Ir at 2.77", "height_over_the_clean_slab's_outermost_atom_A": 1.24, "most_displaced_atom_of_the_slab": "Ir, by 0.13 Å", "adatom's_Bader_charge_e": 1.54, "adatom's_Hirshfeld_moment_muB": 0.0, "change_in_the_work_function_eV": -0.18, "adatom's_rough_share_of_the_motion_along_the_path": 0.98, "atoms_around_the_adatom_A": "Al 0.00 0.00 0.00; Ir 0.00 -2.04 -1.20; Ir 0.00 2.04 -1.20; Ir 1.36 0.00 -2.40; Ir -1.37 0.00 -2.40; Ir 2.72 -1.94 -1.22; Ir 2.72 1.94 -1.22; Ir -2.72 -1.94 -1.22; Ir -2.72 1.94 -1.22"}, "saddle of the hop in another direction": {"energy_over_the_lowest_site_eV": 1.369, "place": "a short bridge, on a row", "nearest_neighbours_A": "2 Ir at 2.39", "height_over_the_clean_slab's_outermost_atom_A": 1.96, "most_displaced_atom_of_the_slab": "Ir, by 0.10 Å", "adatom's_Bader_charge_e": 1.14, "adatom's_Hirshfeld_moment_muB": 0.0, "change_in_the_work_function_eV": -0.28, "adatom's_rough_share_of_the_motion_along_the_path": 1.0, "atoms_around_the_adatom_A": "Al 0.00 0.00 0.00; Ir -1.44 0.00 -1.91; Ir 1.44 0.00 -1.91; Ir 0.00 -1.91 -3.14; Ir 0.00 1.91 -3.14; Ir 1.35 -3.83 -1.96; Ir -1.35 -3.83 -1.96; Ir 1.35 3.83 -1.96; Ir -1.35 3.83 -1.96; Ir 4.07 0.00 -1.97; Ir -4.07 0.00 -1.97"}, "saddle of the exchange": {"energy_over_the_lowest_site_eV": 1.045, "nearest_neighbours_A": "1 Ir at 2.42, 1 Ir at 2.49, 1 Ir at 2.55, 1 Ir at 2.64", "height_over_the_clean_slab's_outermost_atom_A": 0.73, "most_displaced_atom_of_the_slab": "Ir, by 1.42 Å, with its neighbours 1 Al at 2.42, 1 Ir at 2.49, 1 Ir at 2.63, 1 Ir at 2.71, 1 Ir at 2.75 Å", "adatom's_Bader_charge_e": 1.69, "adatom's_Hirshfeld_moment_muB": 0.0, "change_in_the_work_function_eV": -0.05, "adatom's_rough_share_of_the_motion_along_the_path": 0.25, "atoms_around_the_adatom_A": "Al 0.00 0.00 0.00; Ir -0.32 -2.40 0.04; Ir 1.32 0.67 -2.00; Ir -1.46 0.66 -1.98; Ir -0.08 2.54 -0.70; Ir 2.59 -1.24 -0.70; Ir -2.68 -1.30 -0.69; Ir -0.08 -1.23 -3.34; Ir 2.64 2.58 -0.72; Ir -2.79 2.58 -0.73; Ir 1.26 -3.13 -1.93; Ir -1.47 -3.18 -2.03"}, "end of the exchange": {"nearest_neighbours_A": "1 Ir at 2.58, 1 Ir at 2.64, 1 Ir at 2.66, 1 Ir at 2.67, 1 Ir at 2.71, 1 Ir at 2.74, 1 Ir at 2.75, 1 Ir at 2.86", "height_over_the_clean_slab's_outermost_atom_A": 0.14, "most_displaced_atom_of_the_slab": "Ir, by 2.62 Å, with its neighbours 1 Ir at 2.48, 1 Ir at 2.52, 1 Al at 2.58, 1 Ir at 2.63, 1 Ir at 2.72 Å", "place": "in the place of the atom that it pushed out", "adatom's_Bader_charge_e": 1.86, "adatom's_Hirshfeld_moment_muB": 0.0, "change_in_the_work_function_eV": -0.1, "atoms_around_the_adatom_A": "Al 0.00 0.00 0.00; Ir -1.54 -1.75 1.10; Ir 1.29 -1.86 -1.36; Ir 1.26 1.95 -1.31; Ir 2.66 0.05 -0.13; Ir -1.44 1.90 -1.28; Ir -0.10 0.04 -2.74; Ir -1.44 -1.87 -1.41; Ir -2.86 -0.01 -0.07; Ir -0.10 -3.72 -0.10; Ir 2.61 0.05 -2.74; Ir -0.10 3.87 -0.15; Ir -2.80 0.05 -2.75"}}, "clean_surface": {"work_function_eV": {"PBEsol": 5.07, "r²SCAN+rVV10": 5.05, "RPBE": 4.83}, "top_layer's_d_band_centre_from_the_Fermi_level_eV": {"PBEsol": {"Ir": -2.09}}, "largest_Hirshfeld_moment_of_an_atom_muB": {"PBEsol": 0.0, "r²SCAN+rVV10": 0.41, "RPBE": 0.0}}, "free_atom": {"moment_muB": {"PBEsol": 1.0, "r²SCAN+rVV10": 1.0, "RPBE": 1.0}}, "notes_on_the_results": {"doubts": ["For the lowest site, saddle of the hop in the easiest direction, saddle of the hop in another direction, saddle of the exchange and clean slab, the program warned in r²SCAN+rVV10 that it couldn't confirm the electronic state as the lowest.", "The clean slab is magnetic in r²SCAN+rVV10 (up to 0.41 μB on an atom), but not in PBEsol and RPBE. That magnetism may be an error of the functional, which its values then carry."]}, "run_times": ["r²SCAN+rVV10 relaxation of a bulk metal in the DFT code (1 atoms): 12 s on 8 vCPUs (AMD EPYC).", "r²SCAN+rVV10 relaxation of a clean slab (84 atoms): 2,723 s on 16 vCPUs (AMD EPYC).", "PBEsol relaxation of a bulk metal in the DFT code (1 atoms): 8 s on 8 vCPUs (AMD EPYC).", "PBEsol relaxation of a clean slab, 2 runs (84 atoms): 101 to 340 s each on 16 vCPUs (AMD EPYC).", "search for sites and paths on the learned potential PET-MAD-S v1.6.0 (85 atoms): 153 s on 8 vCPUs (AMD EPYC).", "PBEsol single points that steer the search in the DFT code, 3 runs (85 atoms): 12 to 19 s each on one H100.", "search for sites and paths on the learned potential PET-OMAD-S v1.0.0, corrected to the DFT points so far, 2 runs (85 atoms): 148 to 152 s each on 8 vCPUs (Intel Xeon).", "PBEsol points that settle a minimum, and its search for lower states, in the DFT code, 2 runs (85 atoms): 30 to 39 s each on one H100.", "PBEsol points that settle a saddle, and its search for lower states, in the DFT code, 3 runs (85 atoms): 40 to 42 s each on one H100.", "PBEsol single point of a clean slab, with the search for lower states, in the DFT code (84 atoms): 331 s on 16 vCPUs (AMD EPYC).", "PBEsol states of a free atom in the DFT code (1 atoms): 65 s on 8 vCPUs (AMD EPYC).", "PBEsol single points for the adatom's vibrations in the DFT code, 3 runs (85 atoms): 22 to 26 s each on one H100.", "r²SCAN+rVV10 single point of a clean slab, with the search for lower states, in the DFT code (84 atoms): 2,561 s on 16 vCPUs (AMD EPYC).", "r²SCAN+rVV10 states of a free atom in the DFT code (1 atoms): 332 s on 8 vCPUs (AMD EPYC).", "r²SCAN+rVV10 points that settle a minimum, and its search for lower states, in the DFT code (85 atoms): 91 s on one H100.", "r²SCAN+rVV10 points that settle a saddle, and its search for lower states, in the DFT code, 3 runs (85 atoms): 113 to 172 s each on one H100.", "RPBE relaxation of a bulk metal in the DFT code (1 atoms): 9 s on 8 vCPUs (AMD EPYC).", "RPBE relaxation of a clean slab, 2 runs (84 atoms): 121 to 388 s each on 16 vCPUs (AMD EPYC).", "RPBE single point of a clean slab, with the search for lower states, in the DFT code (84 atoms): 353 s on 16 vCPUs (AMD EPYC).", "RPBE states of a free atom in the DFT code (1 atoms): 41 s on 8 vCPUs (AMD EPYC).", "RPBE points that settle a minimum, and its search for lower states, in the DFT code (85 atoms): 31 s on one H100.", "RPBE points that settle a saddle, and its search for lower states, in the DFT code, 3 runs (85 atoms): 35 to 41 s each on one H100."]}